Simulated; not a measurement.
{"formula": "Sr2Ni4SbAs3", "space_group": "P-4m2", "property": "plasma frequency and Fermi velocity", "method": {"name": "r²SCAN", "program": "The DFT code and BoltzTraP2 26.3.1", "known_error": "In our tests on 28 metals, its plasma frequencies missed the measured ones by 13% in the median and were mostly too high, most of all in the magnets Fe and FeSn, at 1.7 and 2.6 times the measured."}, "notes": ["BoltzTraP2 interpolated the bands from 1771 irreducible k-points. The sums over the Fermi surface are at 300 K, without spin–orbit coupling. The plasma frequency is Drude's, unscreened. All electrons are taken to have one mean free path λ, which isn't calculated. Correlations that make electrons heavier are left out."], "structure": {"cell": {"a": 4.289, "c": 9.808}, "sites": [["Sr", "2g", 0, 0.5, 0.2383], ["Ni", "1a", 0, 0, 0], ["Ni", "1b", 0.5, 0.5, 0], ["Ni", "2g", 0, 0.5, 0.6312], ["Sb", "1c", 0.5, 0.5, 0.5], ["As", "1d", 0, 0, 0.5], ["As", "2g", 0, 0.5, 0.8786]], "relaxed_in": "r²SCAN", "starting_structure": "a calculated one from the Alexandria database"}, "values": {"plasma_frequency_eV": 3.59, "rms_fermi_velocity_1e5_m_per_s": 3.76, "resistivity_times_mean_free_path_1e-16_ohm_m2": 15.8, "lowest_plasma_frequency_eV": 2.29, "highest_plasma_frequency_eV": 4.09, "resistivity_times_mean_free_path_along_best_axis_1e-16_ohm_m2": 12.5, "resistivity_times_mean_free_path_along_worst_axis_1e-16_ohm_m2": 33.3}, "ground_state": {"method": "r²SCAN", "program": "dft", "energy_above_hull_meV_per_atom": 69, "magnetic_order": "none"}, "notes_on_the_results": {"notes": ["The plasma frequency is 4.09 eV in the ab plane and 2.29 along c, with a root mean square of 3.59. On their own k-mesh, these sums have 0.63 states per eV and atom at the Fermi level.", "The resistivity times λ is 12.5 × 10⁻¹⁶ Ω m² in the ab plane and 33.3 along c, with a harmonic mean of 15.8."]}, "run_times": {"this_property": ["r²SCAN single point with band energies (10 atoms, 256 k-points, bands at 50 k-points): 30 s on 4 vCPUs (Intel Xeon).", "r²SCAN single point with band energies, 9 runs (10 atoms, 256 k-points): from 16 s (bands at 288 k-points) to 75 s (bands at 320 k-points) on 16 vCPUs, summing to 5.9 min.", "BoltzTraP2, band interpolation and Boltzmann transport, 5 runs (10 atoms): from 4 s (5 bands, 50 irreducible k-points) to 20 s (6 bands, 1,771 irreducible k-points) on 4 vCPUs (Intel Xeon), summing to 40 s.", "Together these used 1.7 vCPU-hours."]}}